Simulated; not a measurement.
{"material": "amorphous Si₅₉C₄₁ at 2.474 g/cm³", "nominal_atomic_percent": {"C": 41.0, "Si": 59.0}, "how_its_cells_were_made": "Learned potentials (NEPs) cooled 6 melts of about 100 atoms (starting temperature 3300 to 3500 K) at 29 to 480 K/ps, at the stated density. Of several coolings of each, the amorphous one of lowest energy was annealed by the learned potential PET-MAD. The amorphous ones were 5 from the NEP fitted to PBEsol. VASP, in r²SCAN+rVV10 without spin, then relaxed each glass's atoms at 0 K. Springs hindered gas molecules from forming while it was hot. The density is an input. So fast a quench leaves far more dangling bonds than a real film has, and the composition may really crystallise or unmix.", "remarks": ["Some of these results are doubtful; see the notes after them."], "cell": "Number 2 of 5. One cell's values scatter about the glass's.", "atoms_in_the_cell": {"C": 41, "Si": 59}, "structure": {"method": "A learned potential's quench, last relaxed in r²SCAN+rVV10 by our DFT code.", "cubic_cell_side_angstrom": 11.3, "positions_angstrom": {"C": [[7.66, 6.81, 3.07], [3.82, 10.27, 5.83], [11.11, 8.54, 6.0], [10.52, 5.62, 7.05], [0.96, 9.72, 8.84], [5.12, 7.33, 7.0], [0.21, 5.13, 1.64], [0.82, 6.98, 10.53], [4.97, 8.92, 0.63], [11.28, 7.97, 2.19], [3.1, 2.09, 6.95], [2.28, 4.18, 10.99], [10.64, 4.3, 10.06], [9.09, 6.79, 0.23], [2.86, 6.76, 1.47], [5.99, 0.55, 7.5], [1.87, 9.72, 1.02], [2.62, 9.61, 6.6], [3.59, 11.3, 9.17], [8.45, 4.15, 2.0], [8.51, 10.26, 6.42], [10.27, 5.36, 4.08], [1.82, 0.9, 4.26], [4.44, 10.8, 2.81], [5.92, 5.98, 1.06], [2.14, 9.11, 3.83], [8.22, 7.17, 6.01], [0.99, 1.75, 9.17], [9.57, 8.16, 8.67], [1.81, 5.03, 8.31], [4.83, 7.78, 3.66], [7.16, 6.22, 9.0], [11.06, 2.25, 2.87], [2.76, 3.76, 2.7], [5.66, 4.47, 3.52], [1.89, 6.46, 4.25], [5.13, 1.98, 4.95], [1.41, 3.86, 5.55], [4.07, 6.54, 9.95], [10.47, 9.43, 11.25], [9.75, 0.07, 8.96]], "Si": [[9.12, 9.9, 8.18], [7.88, 8.7, 2.94], [5.7, 4.18, 0.29], [0.02, 2.33, 7.64], [0.83, 9.57, 2.67], [4.53, 0.89, 6.39], [9.69, 8.36, 1.21], [2.3, 5.78, 9.84], [4.03, 0.75, 10.9], [7.8, 3.06, 0.57], [5.25, 1.2, 3.15], [6.11, 9.11, 10.28], [7.61, 0.68, 6.65], [7.88, 5.93, 1.41], [8.5, 5.94, 4.51], [7.61, 8.91, 5.35], [10.28, 4.03, 2.62], [3.09, 10.67, 4.16], [5.14, 8.63, 5.51], [5.49, 11.21, 9.09], [11.16, 4.9, 5.6], [2.83, 9.67, 8.53], [9.16, 1.65, 8.21], [8.2, 7.43, 9.91], [1.56, 8.17, 5.34], [3.69, 3.04, 10.49], [4.79, 3.89, 5.06], [5.51, 5.4, 9.35], [4.51, 7.99, 8.79], [0.29, 1.62, 1.11], [8.95, 3.46, 9.9], [0.41, 10.73, 0.36], [0.23, 6.38, 3.11], [1.58, 2.0, 5.85], [11.15, 8.49, 9.77], [0.73, 3.06, 10.59], [0.77, 9.9, 7.01], [7.04, 1.73, 4.55], [1.43, 7.86, 0.81], [6.9, 6.67, 7.27], [2.67, 4.13, 7.06], [4.62, 3.37, 2.31], [7.47, 3.93, 3.7], [10.3, 10.35, 5.66], [1.7, 2.19, 2.85], [2.82, 1.65, 8.71], [2.6, 4.66, 4.39], [2.07, 4.91, 1.38], [5.54, 9.2, 2.48], [9.91, 7.32, 6.95], [0.24, 0.06, 9.51], [0.04, 4.62, 8.29], [4.47, 7.08, 0.43], [3.67, 10.31, 1.06], [11.3, 0.41, 3.76], [3.03, 7.52, 3.22], [10.77, 5.79, 11.27], [5.85, 6.27, 3.0], [4.8, 5.28, 7.04]]}}, "density": {"method": "It's an input.", "g_per_cm3": 2.47}, "pressure": {"method": "The static pressure at that density, in r²SCAN+rVV10 by our DFT code.", "known_error": "It was within 1.5 GPa of VASP's in 19 films. It depends on the quench, and isn't a prediction of a deposited film's stress.", "gpa": -6.8}, "thermal_conductivity": {"method": "Calculated by the harmonic theory of Allen and Feldman, in r²SCAN+rVV10 without spin, by our plane-wave PAW DFT code. That relaxed the cell's atoms again at its volume, to 0.003 eV/Å, and found its force constants by perturbation theory, at 500 eV and the k-point (¼, ¼, ¼). They were interpolated to 4×4×4 wavevectors. The long-ranged forces of the Born charges are left out in this cell, where the filled and empty levels at that k-point, which may be a defect's, lie within 0.5 eV, and the levels there are smeared by 0.05 eV. A mode's diffusivity sums its couplings to the others by the heat flux, and we gave that sum's delta function a Gaussian's standard deviation of 1.5 meV, which is four spacings of the lower half of the modes. The modes have Bose–Einstein statistics, and the structure is frozen at every temperature. Anharmonicity, the long free paths of sound waves, any electrons' heat and a film's interfaces are left out.", "known_error": "It failed its check, and can read far too low. For 17 films of silicon nitride, silicon and carbon at room temperature, it gave a median 0.7 of the measured value, and 0.4 to 1.0 for eight in ten. It told them apart no better than one constant does. Hydrogenated silicon came out at a third of the measured value, and a bulk diamond-like carbon at under a tenth. Three carbon films read 0.8 to 1.5 at room temperature, and 0.4 to 0.9 at 100 K.", "cautions": ["Some of these results are doubtful; see the notes after them."], "at_300_k_w_per_m_k": 0.94, "along_x_y_and_z_at_300_k_w_per_m_k": [0.891, 0.916, 1.01], "by_temperature_w_per_m_k": {"100 K": 0.428, "150 K": 0.643, "200 K": 0.785, "250 K": 0.878, "300 K": 0.94, "400 K": 1.01, "500 K": 1.05, "600 K": 1.08}, "notes_on_the_results": {"cautions": ["In this cell, halving or doubling the Gaussian changes the value at 100 K by 18%."]}}, "notes_on_the_results": {"remarks": ["1 of the 6 melts ended with crystallites or stacked layers, and is left out.", "The cells that count have small voids, as 2% of their volume lies over 2.5 Å from any atom."]}, "run_times": ["r²SCAN+rVV10 relaxation, perturbation theory and Allen–Feldman sums in our DFT code (100 atoms): 514 s on 16 vCPUs (AMD EPYC)."]}